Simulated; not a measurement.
{"what": "Modifying a surface, as before an etch: added HF, on fluorinated anatase TiO₂(101), with 5.2 terminal F and 5.2 bridging F per nm²", "coverage": "1 HF molecule in the cell, which is 0.9 per nm², or 1/6 for each (1×1) cell of the unreconstructed face", "series": "The coverage changes, through 1, 2, 4, 6 and 8 in the cell.", "method": "Plane-wave PAW DFT in our DFT code, with a smooth cutoff centred on 570 eV, a Γ-centred 2×2 mesh, a dipole correction, and Gaussian smearing of 0.02 eV, extrapolated to zero. Slabs and gases were relaxed in r²SCAN+rVV10. RPBE, rev-vdW-DF2 and HSE06 are single points on the r²SCAN+rVV10 structures and lattice, and of those only rev-vdW-DF2 has dispersion. The cell keeps the untreated lattice, so a modified layer can be strained. Energies have no zero-point, thermal or spin–orbit terms, and none is a barrier. Each slab's energy had a search for lower electronic states, spin-polarised ones included (a lighter one in HSE06). Each gas is the lowest of a few shapes, in each functional's own lowest spin, which needn't be the measured ground state.", "starting_surface": "Ti₄₈F₂₄O₈₄, over 116.0 Å². The slab was cut from the bulk crystal, with 4 corrugated layers, of which the lowest is held. Some of the top layer's O were each exchanged for two F, at places that were sought with the learned potential PET-MAD and ranked in r²SCAN+rVV10. Its back has the same ending, which is held too.", "search": "Basin hopping with short anneals, on the learned potentials PET-MAD-XS and PET-MAD-S (1.6), which have no spin, tried 3,723 structures, with the added atoms on the surface, in its bonds and beneath it. The surface's own atoms could move, but none was added or lost. A structure didn't count if a molecule had come off (but for a hydride that hydrogen bonds hold), if two like added atoms had bonded, if one lay among the held atoms, or if it stood over 6 Å above the starting top. DFT calculated 16 of them and relaxed 6, with PET-MAD-S choosing the optimiser's steps. The lowest in this cell needn't be the real surface's form, nor one that it can reach.", "known_errors": "This surface's values haven't been checked against measurements. On elemental metals, r²SCAN+rVV10 overbound 14 measured adatoms by a mean 12% of their bonds (0.41 eV), and RPBE erred by 5%. Against nine measured enthalpies of reactions among main-group gases, the bare electronic energies were off by a mean 2% (0.16 eV) in r²SCAN+rVV10, 8% in RPBE, 5% in rev-vdW-DF2 and 2% in HSE06. Against four of tungsten's fluorides, which also lack spin–orbit coupling, r²SCAN+rVV10 overbound by a mean 7% (0.9 eV). Removal energies haven't been checked against measurements, and aren't etch rates. They can jump by several eV between coverages, with how well the hole heals. Of about 1,600 whose remaining atoms another calculation also reached, a fifth were over 10% lower with the rest in its lowest known form. RPBE's removal energies can be far below the others'. In one test each on Si, TiN and HfO₂, relaxing the slabs in RPBE at its own volume raised them by 1, 5 and 19% (up to 0.65 eV), which closed under a fifth of that difference. A second search, twice as hard and from another seed, ended over 0.05 eV a cell above or below the first in 3 of 78 plain overlayers, and in 33 of 76 rebuilt layers. Those 33 differed by a median 3% of the mean reaction energy (0.04 eV), and four by over 10%. On the same structures and one k-point, VASP differed from our DFT code by a mean 0.7% in both 173 reaction energies (0.01 eV) and 100 removal energies (0.03 eV).", "lowest_structure_in_r²SCAN+rVV10": "The added atoms lie on the surface, and break none of its back bonds. Still whole: 1 of the 1 HF.", "reaction_energies_eV (negative is downhill)": [{"reaction": "HF(g) → HF(surface, split or whole)", "mean_from_the_starting_surface": {"r²SCAN+rVV10": -0.25, "RPBE": 0.08, "rev-vdW-DF2": -0.15, "HSE06": -0.06}, "methods_on_its_sign": "they disagree, though the two with dispersion agree"}], "taking_off_an_atom": {"about": "The energy to take one atom of the surface into the gas, alone or with ligands from within 5 Å. PET-MAD-S ranked up to 12 unlike atoms that have enough within that reach, mostly with only their own and the nearest others, and DFT relaxed what the easiest of those left behind. That had no further search, so each value is an upper bound on its reaction's energy in this cell. A lone atom was taken from a modified site. Bonds and moves are net changes, since a like atom can drop into the hole. Only these products were tried.", "from_this_surface": [{"leaves_as": "TiF₄(g)", "its_unpaired_electrons_in_r²SCAN+rVV10": 0, "energy_eV": {"r²SCAN+rVV10": 2.18, "RPBE": 0.16, "rev-vdW-DF2": 1.57, "HSE06": 1.3}, "methods_on_the_sign": "they agree", "bonds_cut": {"Ti–O": 4, "Ti–F": 2, "F–H": 1}, "net_bonds_gained_by_the_rest": {"O–H": 1}, "its_ligands": "It had 2 of its 4 ligands, and took 2 from other atoms.", "atoms_tried": 7, "largest_move_of_the_rest_Å": 3.42}]}, "the_modified_layer": {"about": "All in r²SCAN+rVV10, as means over each group. For the surface's own atoms, two numbers are the values before and after the modification. Bonds are judged by distance. A back bond joins two of the starting surface's atoms, other than H and terminal groups, and counts as broken once it's 25% longer or another atom has gone into it. ICOHP (more negative for a stronger covalent bond, and not a bond energy) and the bond order ICOBI come from our DFT code's own, still provisional projection, and compare only between bonds of the same elements. Bader's charges are left out where their basins are in doubt. Löwdin's depend on the projection, and show only trends.", "added_atoms": [{"atoms": "1 F, bonded to 1 H", "height_over_those_Å": -0.18, "Bader_charge_e": -0.74, "Löwdin_charge_e": -0.46, "F–H": {"length_Å": 0.928, "ICOHP_eV": -9.4, "ICOBI": 0.7}}, {"atoms": "1 H, bonded to 1 F", "height_over_those_Å": 0.18, "Bader_charge_e": 0.73, "Löwdin_charge_e": 0.51, "H–F": {"length_Å": 0.928, "ICOHP_eV": -9.4, "ICOBI": 0.7}}], "lowest_and_highest_added_atom_over_the_starting_top_Å": [0.75, 0.93], "mean_distance_to_the_nearest_like_added_atom_Å": {"F": 10.25, "H": 10.25}, "broken_back_bonds_in_the_cell": 0, "held_by_hydrogen_bonds_alone": {"HF": 1}}, "levels_eV": {"about": "The edges are the highest filled and lowest empty levels on the mesh, from the vacuum over the top face. The whole slab's are often states of its untreated back, so the upper half's take only levels with a third or more of their weight above about the starting slab's middle, and can jump by 1 eV or more as a level crosses that share. They are a thin slab's, which may be surface states, and aren't the bulk's ionisation energy or electron affinity.", "edges": {"r²SCAN+rVV10": {"before": {"whole_slab": [-9.61, -6.77], "upper_half": [-9.61, -6.77]}, "after": {"whole_slab": [-9.56, -6.72], "upper_half": [-9.56, -6.72]}}, "HSE06": {"before": {"whole_slab": [-10.49, -6.5], "upper_half": [-10.49, -6.5]}, "after": {"whole_slab": [-10.44, -6.45], "upper_half": [-10.44, -6.45]}}}, "rise_of_the_vacuum_level_over_the_held_atoms'_potential": {"r²SCAN+rVV10": -0.05, "RPBE": -0.04, "rev-vdW-DF2": -0.04, "HSE06": -0.05}}, "other_structures": {"others_that_r²SCAN+rVV10_relaxed_to_within_0.01_to_0.2_eV_a_cell": 2, "some_with_other_sites_or_bonds (which needn't be the next lowest)": [{"r²SCAN+rVV10_energy_above_this_one_eV_a_cell": 0.09, "added_atoms": "1 F bonded to 1 Ti; 1 H bonded to 1 O. Broken bonds of the surface's own: 4. New ones: 1."}]}, "structure": {"about": "Relaxed in r²SCAN+rVV10, in Cartesian Å, and without its 114 deepest atoms.", "cell": [[11.325, 0.0, 0.0], [0.0, 10.247, 0.0], [0.0, 0.0, 35.0]], "added": ["H 1.20 6.97 17.95", "F 1.89 7.56 17.77"], "others": ["F 1.87 0.65 17.04", "F 11.31 5.80 17.03", "F 3.84 5.64 17.03", "F 5.66 0.63 17.02", "F 7.54 5.76 17.02", "F 9.43 0.62 17.01", "F 3.86 8.06 15.91", "F 1.88 2.95 15.91", "F 9.44 2.95 15.91", "F 5.65 2.96 15.90", "F 7.54 8.08 15.90", "F 11.22 8.09 15.89", "Ti 3.76 6.17 15.37", "Ti 1.88 1.04 15.34", "Ti 5.65 1.05 15.33", "Ti 7.53 6.18 15.32", "Ti 9.43 1.05 15.32", "Ti 11.31 6.18 15.29", "O 1.88 5.88 15.07", "O 3.76 0.76 15.04", "O 7.54 0.77 15.04", "O 9.43 5.88 15.03", "O 11.32 0.76 15.03", "O 5.65 5.89 15.02", "O 1.88 9.49 14.54", "O 7.54 4.39 14.51", "O 11.32 4.40 14.50", "O 3.76 4.39 14.50", "O 5.65 9.52 14.49", "O 9.42 9.52 14.48", "Ti 11.32 9.18 14.27", "Ti 3.77 9.16 14.26", "Ti 1.89 4.04 14.26", "Ti 9.42 4.05 14.26", "Ti 5.65 4.05 14.26", "Ti 7.54 9.18 14.26", "O 1.88 2.20 13.62", "O 0.01 7.32 13.61", "O 3.75 7.32 13.61", "O 9.43 2.20 13.61", "O 5.65 2.20 13.61", "O 7.54 7.33 13.61"]}, "run_times": ["r²SCAN+rVV10 relaxation of the starting surface in our DFT code, with other functionals' single points (156 atoms): 939 s on 16 vCPUs (AMD EPYC).", "r²SCAN+rVV10 relaxations of a gas in our DFT code, with other functionals' single points, 2 runs (2 to 5 atoms): 167 to 1,851 s each on 8 vCPUs (AMD EPYC).", "relaxations with the treatment undone, on the learned potential PET-MAD-S (1.6): 52 s on 16 vCPUs (AMD EPYC).", "HSE06 single points in our DFT code, from r²SCAN+rVV10's states, 2 runs (156 to 158 atoms): 67 to 122 s each on one H100.", "basin hopping on the learned potentials PET-MAD-XS and PET-MAD-S (1.6), 2 runs (158 atoms): 3,372 to 4,185 s each on 16 vCPUs (AMD EPYC).", "r²SCAN+rVV10 relaxations of a coverage's candidates in our DFT code, with other functionals' single points (158 atoms): 4,190 s on 16 vCPUs (AMD EPYC).", "r²SCAN+rVV10 relaxations of the surfaces that products leave behind, in our DFT code, with other functionals' single points (153 atoms): 965 s on 16 vCPUs (AMD EPYC)."]}